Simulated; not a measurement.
{"formula": "NbPd9Sb2", "space_group": "P4/mmm", "property": "plasma frequency and Fermi velocity", "method": {"name": "r²SCAN", "program": "The DFT code and BoltzTraP2 26.3.1", "known_error": "In our tests on 28 metals, its plasma frequencies missed the measured ones by 13% in the median and were mostly too high, most of all in the magnets Fe and FeSn, at 1.7 and 2.6 times the measured."}, "notes": ["BoltzTraP2 interpolated the bands from 1734 irreducible k-points. The sums over the Fermi surface are at 300 K, without spin–orbit coupling. The plasma frequency is Drude's, unscreened. All electrons are taken to have one mean free path λ, which isn't calculated. Correlations that make electrons heavier are left out."], "structure": {"cell": {"a": 3.98, "c": 12.124}, "sites": [["Nb", "1a", 0, 0, 0], ["Pd", "1c", 0.5, 0.5, 0], ["Pd", "2e", 0, 0.5, 0.5], ["Pd", "2h", 0.5, 0.5, 0.326], ["Pd", "4i", 0, 0.5, 0.1559], ["Sb", "2g", 0, 0, 0.3369]], "relaxed_in": "r²SCAN", "starting_structure": "a calculated one from the Alexandria database"}, "values": {"plasma_frequency_eV": 3.26, "rms_fermi_velocity_1e5_m_per_s": 3.09, "resistivity_times_mean_free_path_1e-16_ohm_m2": 15.8, "lowest_plasma_frequency_eV": 2.72, "highest_plasma_frequency_eV": 3.5, "resistivity_times_mean_free_path_along_best_axis_1e-16_ohm_m2": 13.9, "resistivity_times_mean_free_path_along_worst_axis_1e-16_ohm_m2": 21.9}, "ground_state": {"method": "r²SCAN", "program": "dft", "energy_above_hull_meV_per_atom": 58, "magnetic_order": "none"}, "notes_on_the_results": {"notes": ["The plasma frequency is 3.50 eV in the ab plane and 2.72 along c, with a root mean square of 3.26. On their own k-mesh, these sums have 0.68 states per eV and atom at the Fermi level.", "The resistivity times λ is 13.9 × 10⁻¹⁶ Ω m² in the ab plane and 21.9 along c, with a harmonic mean of 15.8."]}, "run_times": {"this_property": ["r²SCAN single point with band energies (12 atoms, 256 k-points, bands at 50 k-points): 34 s on 4 vCPUs (Intel Xeon).", "r²SCAN single point with band energies, 10 runs (12 atoms, 256 k-points): from 20 s (bands at 126 k-points) to 33 s (bands at 320 k-points) on 16 vCPUs (Intel Xeon), summing to 4.2 min.", "BoltzTraP2, band interpolation and Boltzmann transport, 5 runs (12 atoms, 7 bands): from 3 s (50 irreducible k-points) to 21 s (1,734 irreducible k-points) on 4 vCPUs (Intel Xeon), summing to 39 s.", "Together these used 72 vCPU-minutes."]}}